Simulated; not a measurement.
{"formula": "CaCoNiAs2", "space_group": "I-4m2", "property": "magnetic ground state among collinear orders", "method": {"name": "r²SCAN", "program": "dft", "known_error": "On metals of V to Ni other than oxides and halides in our tests, it told rightly whether a magnet has a net moment or is an antiferromagnet in 82 of 96, made strong magnets' net moments 14% too large on average, and gave moments to 13 of 22 that have no magnetic order. Its competing phases and elements may have used any of our builds. Put on one zero, their energies agreed within 0.13 meV per atom in nine of ten, but about one magnetic run in fifty ended in another state."}, "notes": ["The moments are spins alone, and a site's is that within a sphere whose radius is about 0.4 of its atom's shortest bond.", "The polarisation is averaged over about 0.1 eV.", "Moments that are too large can reverse the polarisation's sign, as they do in iron.", "r²SCAN puts the magnetic metals Cr, Fe and Co too low in energy beside many of their compounds, so one that has been made can seem unstable, most of all where that element is among its competing phases.", "In our tests r²SCAN made most magnetic metals' net moments too large, a few by over half. A weak moment can be several times too large, and even a large one may not be real."], "caution": "Some of these results are doubtful; see the notes after them.", "structure": {"cell": {"a": 3.985, "c": 10.286}, "sites": [["Ca", "2a", 0, 0, 0], ["Co", "2c", 0, 0.5, 0.25], ["Ni", "2d", 0, 0.5, 0.75], ["As", "4e", 0, 0, 0.3704]], "relaxed_in": "r²SCAN", "starting_structure": "a calculated one from the Open Quantum Materials Database"}, "values": {"magnetic_order": "ferromagnetic", "kind_of_order_is_decided_in_this_method": false, "net_moment_μB_per_formula_unit": 1.72, "magnetisation_T": 0.25, "site_moments_μB": {"Co": 1.35, "Ni": 0.35}, "spin_polarisation_at_fermi_level_percent": 0, "list_of_orders": [{"order": "parallel spins", "energy_meV_per_magnetic_atom": 0}, {"order": "spins opposed in none of the Co–Co pairs at 3.99 Å and half at 5.86 Å", "energy_meV_per_magnetic_atom": 4.8}, {"order": "spins opposed in none of the Co–Co pairs at 3.99 Å and all at 5.86 Å", "energy_meV_per_magnetic_atom": 17.1}, {"order": "spins opposed in all of the Co–Co pairs at 3.99 Å and half at 5.86 Å", "energy_meV_per_magnetic_atom": 35}]}, "ground_state": {"method": "r²SCAN", "program": "dft", "energy_above_hull_meV_per_atom": 1}, "notes_on_the_results": {"notes": ["By their coarse meshes of k-points, the list's energies can be several meV off.", "The magnetic order is undecided, since the lowest states are too close to rank with confidence. One of them has opposed spins and no net moment, and the values are for another.", "This is the lowest state found from seven collinear starts. The list's distances and energies, per Co, are from rougher runs with fewer k-points, on the structure relaxed from parallel spins. With the two compared states relaxed and with the full k-points, the best other state lies 1.4 meV per Co higher. The best other state turns over less often than the simplest orders do, as with two layers up and two down, or unevenly, as with one spin in four. Against parallel spins, the lowest of the simplest lies at +13.0 meV per Co with the full k-points. The list leaves out further states, from +88 up."]}}